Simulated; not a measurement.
{"formula": "NaBiHgCl6", "space_group": "P-31c", "property": "Bader charges", "method": {"name": "r²SCAN+rVV10, with Bader's analysis of the density", "program": "our DFT code", "known_error": "In our tests on over 100 crystals, our DFT code's and VASP's mean charges of an element differed by 0.01 e in the median, and by about 0.3 e at most, in perchlorates, where our DFT code's match a calculation with all the electrons."}, "notes": ["A Bader charge is not an oxidation state: in a salt it's usually smaller, and in an alloy it also counts how the atoms share the space.", "Our own script averages the atoms' charges, and gives any maximum of the density on a bond between two like atoms of a non-metal or metalloid to those atoms.", "The values leave out spin–orbit coupling.", "The remaining notes are on the crystal's structure and ground state.", "Without spin–orbit coupling, the gap in r²SCAN+rVV10 of a compound of Pb, Bi or Po can be far wider than the real one, as it is in PbTe and Bi₂Te₃.", "With spin–orbit coupling a gap in r²SCAN+rVV10 is usually too narrow, so it needn't be nearer the real one than the gap without."], "values": {"mean_charges_e": {"Na": 0.89, "Bi": 1.77, "Hg": 0.97, "Cl": -0.61}, "mean_basin_volumes_Å3": {"Na": 9.5, "Bi": 20.2, "Hg": 19.6, "Cl": 32.3}}, "structure": {"cell": {"a": 6.835, "c": 12.084}, "sites": [["Na", "2b", 0, 0, 0], ["Bi", "2c", "1/3", "2/3", 0.25], ["Hg", "2d", "2/3", "1/3", 0.25], ["Cl", "12i", 0.0048, 0.3487, 0.6248]], "relaxed_in": "r²SCAN+rVV10", "starting_structure": "a calculated one from the Alexandria database"}, "ground_state": {"method": "r²SCAN+rVV10", "program": "our DFT code", "energy_above_hull_meV_per_atom": 19, "magnetic_order": "none"}, "run_times": {"this_property": ["Our DFT code, r²SCAN+rVV10 single point with Bader charges (18 atoms, 75 k-points): 53 s on 4 vCPUs (Intel Xeon)."]}}